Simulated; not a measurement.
{"material": "amorphous Si₅₇H₄₃ at 1.706 g/cm³", "nominal_atomic_percent": {"H": 43.0, "Si": 57.0}, "how_its_cells_were_made": "Learned potentials (NEPs) cooled 6 melts of about 144 atoms (starting temperature 2100 to 2400 K) at 4.7 to 75 K/ps, at the stated density. Of several coolings of each, the amorphous one of lowest energy was annealed by the learned potential PET-MAD. The amorphous ones were 6 from NEP89. VASP, in r²SCAN+rVV10 without spin, then relaxed each glass's atoms at 0 K. Springs hindered gas molecules from forming while it was hot. The density is an input. So fast a quench leaves far more dangling bonds than a real film has, and the composition may really crystallise or unmix.", "cell": "Number 6 of 6. One cell's values scatter about the glass's.", "atoms_in_the_cell": {"H": 62, "Si": 82}, "structure": {"method": "A learned potential's quench, last relaxed in r²SCAN+rVV10 by our DFT code.", "cubic_cell_side_angstrom": 13.205, "positions_angstrom": {"H": [[10.14, 11.9, 7.72], [8.94, 2.17, 7.18], [2.24, 11.87, 9.86], [9.2, 10.18, 10.72], [5.69, 3.1, 5.94], [3.66, 2.08, 10.78], [10.11, 7.53, 10.58], [4.38, 4.55, 11.33], [0.55, 0.03, 0.32], [11.4, 9.85, 1.12], [1.2, 10.24, 9.33], [9.54, 11.8, 5.08], [2.26, 8.63, 10.44], [7.55, 8.89, 9.52], [6.35, 0.8, 6.19], [12.41, 1.43, 1.1], [0.11, 10.82, 7.27], [0.78, 5.94, 7.7], [13.1, 11.21, 4.73], [6.44, 5.19, 6.86], [2.77, 5.08, 9.58], [2.21, 1.49, 7.01], [4.34, 5.69, 7.37], [9.66, 8.13, 6.49], [11.66, 7.04, 1.5], [0.51, 5.02, 9.79], [7.65, 7.1, 7.66], [1.94, 11.89, 4.59], [5.34, 7.91, 6.94], [12.96, 8.78, 6.17], [4.8, 9.82, 8.25], [5.27, 1.97, 8.01], [7.1, 4.7, 10.22], [12.83, 2.52, 3.65], [13.07, 9.14, 12.61], [2.15, 2.63, 3.69], [5.0, 12.25, 7.99], [7.23, 9.86, 7.12], [3.15, 3.64, 7.02], [6.49, 0.35, 9.2], [13.19, 0.28, 10.91], [0.47, 2.51, 10.24], [2.83, 11.24, 7.59], [4.62, 12.19, 10.08], [12.76, 8.76, 8.43], [13.12, 7.63, 10.73], [1.86, 4.11, 11.45], [11.43, 12.75, 9.54], [8.34, 12.07, 9.57], [11.8, 6.33, 9.13], [9.32, 5.46, 9.67], [10.99, 1.88, 5.13], [12.29, 13.02, 7.31], [11.57, 4.51, 10.72], [4.97, 4.28, 9.01], [0.69, 0.67, 4.14], [11.42, 10.19, 11.61], [8.1, 2.51, 5.16], [11.38, 13.02, 4.25], [5.99, 2.57, 10.15], [0.05, 11.35, 12.16], [13.04, 2.7, 7.44]], "Si": [[12.34, 8.37, 4.88], [6.49, 6.92, 1.0], [5.92, 10.67, 12.95], [1.83, 9.5, 2.85], [4.38, 8.41, 7.98], [8.44, 10.48, 2.25], [0.63, 1.54, 11.37], [10.24, 1.66, 12.24], [13.05, 6.13, 4.78], [5.69, 8.23, 2.73], [3.94, 12.02, 6.98], [10.0, 10.46, 11.94], [6.96, 8.63, 12.6], [10.1, 8.6, 5.13], [12.97, 10.21, 3.63], [4.3, 4.93, 4.29], [2.93, 1.11, 11.66], [4.2, 5.11, 9.96], [8.17, 3.66, 4.21], [5.3, 1.8, 6.53], [9.25, 3.35, 0.34], [9.08, 7.08, 3.7], [0.33, 11.77, 0.36], [3.33, 12.18, 10.82], [0.66, 9.69, 8.06], [7.13, 12.65, 12.36], [11.81, 6.33, 0.17], [3.22, 9.14, 4.75], [2.38, 11.02, 1.15], [9.67, 2.91, 2.59], [3.52, 3.71, 1.0], [11.8, 11.12, 1.82], [6.99, 3.21, 13.05], [12.4, 2.29, 13.08], [1.98, 7.27, 2.04], [2.07, 0.12, 4.18], [7.37, 6.27, 6.45], [9.2, 5.39, 5.29], [6.12, 10.53, 2.06], [8.92, 10.48, 4.55], [9.02, 1.98, 10.24], [3.21, 0.85, 6.11], [0.73, 5.35, 2.74], [12.27, 4.97, 9.48], [7.01, 7.77, 4.64], [2.55, 3.96, 3.12], [2.3, 8.5, 6.85], [4.86, 10.89, 5.15], [10.21, 0.31, 5.08], [9.47, 12.64, 12.76], [3.81, 7.16, 3.52], [7.15, 7.8, 10.45], [2.16, 7.01, 12.92], [11.41, 4.67, 5.66], [3.66, 10.53, 12.43], [8.82, 6.92, 1.35], [3.85, 1.4, 0.57], [0.04, 7.73, 12.21], [13.07, 4.46, 0.68], [3.34, 8.39, 11.45], [9.01, 9.09, 0.44], [3.43, 4.98, 6.43], [9.07, 6.47, 10.74], [6.06, 3.62, 3.26], [5.19, 12.3, 3.27], [1.94, 4.69, 12.81], [6.19, 1.13, 0.51], [11.47, 2.95, 4.06], [11.81, 3.52, 7.69], [7.61, 0.05, 10.12], [6.96, 9.91, 5.65], [9.69, 5.56, 12.87], [4.89, 7.34, 9.99], [1.52, 6.32, 6.45], [9.75, 12.31, 1.78], [7.15, 3.3, 10.73], [5.7, 4.64, 1.12], [3.22, 12.97, 2.18], [8.94, 0.79, 3.13], [10.07, 1.96, 8.14], [6.56, 1.05, 2.86], [11.03, 13.03, 8.11]]}}, "density": {"method": "It's an input.", "g_per_cm3": 1.71}, "pressure": {"method": "The static pressure at that density, in r²SCAN+rVV10 by our DFT code.", "known_error": "It was within 1.5 GPa of VASP's in 19 films. It depends on the quench, and isn't a prediction of a deposited film's stress.", "gpa": 0.8}, "thermal_conductivity": {"method": "Calculated by the harmonic theory of Allen and Feldman, in r²SCAN+rVV10 without spin, by our plane-wave PAW DFT code. That relaxed the cell's atoms again at its volume, to 0.003 eV/Å, and found its force constants by perturbation theory, at 500 eV and the k-point (¼, ¼, ¼). They were interpolated to 4×4×4 wavevectors, with the long-ranged forces of the Born charges. A mode's diffusivity sums its couplings to the others by the heat flux, and we gave that sum's delta function a Gaussian's standard deviation of 1.1 meV, which is four spacings of the lower half of the modes. The modes have Bose–Einstein statistics, and the structure is frozen at every temperature. Anharmonicity, the long free paths of sound waves, any electrons' heat and a film's interfaces are left out.", "known_error": "It failed its check, and can read far too low. For 17 films of silicon nitride, silicon and carbon at room temperature, it gave a median 0.7 of the measured value, and 0.4 to 1.0 for eight in ten. It told them apart no better than one constant does. Hydrogenated silicon came out at a third of the measured value, and a bulk diamond-like carbon at under a tenth. Three carbon films read 0.8 to 1.5 at room temperature, and 0.4 to 0.9 at 100 K.", "at_300_k_w_per_m_k": 0.426, "along_x_y_and_z_at_300_k_w_per_m_k": [0.45, 0.518, 0.31], "by_temperature_w_per_m_k": {"100 K": 0.268, "150 K": 0.337, "200 K": 0.38, "250 K": 0.407, "300 K": 0.426, "400 K": 0.448, "500 K": 0.46, "600 K": 0.467}}, "dielectric_response": {"method": "Perturbation theory in r²SCAN+rVV10 by our DFT code, on a shifted 2×2×2 mesh, with the ions' part from the harmonic modes at Γ. One soft mode can dominate that part in a cell.", "known_error": "These weren't checked against measurements, and defect levels in a quenched cell's gap can inflate them. In 16 cells the electronic constant was a median 7% above that of a method in VASP, and the static one 11%.", "electronic_dielectric_constant": 7.27, "static_dielectric_constant": 8.32, "mean_born_charges_e": {"H": -0.51, "Si": 0.39}}, "run_times": ["r²SCAN+rVV10 relaxation, perturbation theory with a field and Allen–Feldman sums in our DFT code (144 atoms): 2,231 s on 16 vCPUs (AMD EPYC)."]}